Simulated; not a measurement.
{"formula": "ScGa", "space_group": "Cmcm", "property": "pair of antisites", "of": {"defect": "Ga and Sc on each other's sites", "charge": 0}, "method": {"name": "r²SCAN supercell, relaxed in a fixed cell", "program": "dft", "known_error": "It wasn't checked against measurement; in our tests larger cells changed it by up to 0.52 eV, and may change it by more where the two atoms aren't neighbours or leave their sites."}, "notes": ["Two nearby atoms of unlike elements, from among Ga and Sc, were exchanged in a ferromagnetic supercell of 48 atoms that repeats every 10.2 Å, and all atoms were relaxed in the fixed cell."], "caution": "Some of these results are doubtful; see the notes after them.", "structure": {"cell": {"a": 4.039, "b": 10.174, "c": 3.876}, "sites": [["Sc", "4c", 0, 0.1381, 0.25], ["Ga", "4c", 0, 0.4199, 0.25]], "relaxed_in": "r²SCAN", "starting_structure": "a measured one from the Crystallography Open Database"}, "values": {"energy_to_exchange_two_nearby_atoms_eV": 4.28}, "ground_state": {"method": "r²SCAN", "program": "dft", "energy_above_hull_meV_per_atom": 0, "magnetic_order": "ferromagnetic", "kind_of_order_is_decided_in_this_method": false}, "notes_on_the_results": {"notes": ["The cheapest pair that stays exchanged is Ga–Sc (4.90 Å), whose exchange takes 4.28 eV.", "The mean distance to the atoms that were nearest to each site goes from 2.53 to 2.66 Å with Sc on Ga's site (2 Ga) and from 2.90 to 2.93 Å with Ga on Sc's site (7 Ga, which end at 2.80 to 3.17 Å).", "It changes the crystal's net moment by −3.53 μB. The supercell loses most of its net moment, so a lone defect's effect on the moment may be very different.", "A learned potential (PET-OMat) gave DFT its first guesses, and found no other low minimum by pushing the atoms around this pair, leaving aside any in which it goes back. Also relaxed: Ga–Sc (4.95 Å), 0.15 eV higher; Ga–Sc (4.82 Å), 0.18 eV higher. That comparison is only on the relaxation's coarser k-points. Ga–Sc (2.86 Å) and Ga–Sc (3.00 Å) don't count, since on relaxing one of the two atoms goes back to its own site. But the exchange of Ga–Sc (2.86 Å) then leaves another defect, with an atom of Ga 2.3 Å from the nearest Ga site. That takes only about 2.8 eV, on the relaxation's k-points and with no further check, so the crystal may disorder more easily than its swap suggests.", "The remaining notes are on the crystal's structure and ground state.", "Learned potentials relaxed some other structures of this formula and put them higher, and DFT didn't calculate them, so one may still be lower.", "The magnetic order is undecided, since the lowest states are too close to rank with confidence. DFT often gives a metal weak moments that the real one lacks, so this one's may not be real."]}, "run_times": {"this_property": ["The learned potential PET-OMat, relaxations of a supercell with an antisite pair, 2 runs (48 atoms): 35 s (2 defect positions) and 38 s (3 defect positions) on 16 vCPUs (AMD EPYC).", "r²SCAN relaxation in a fixed cell, 6 runs (48 atoms, 3×3×3 k-mesh, spin-polarised): from 2.4 min (4 steps) to 9.3 min (12 steps) on 16 vCPUs (AMD EPYC), summing to 34 min.", "r²SCAN single point, 13 runs (48 atoms, spin-polarised): from 2.3 min (3×3×3 k-mesh) to 17 min (144 k-points) on 16 vCPUs (AMD EPYC), summing to 58 min.", "r²SCAN single point, 2 runs (4 atoms, spin-polarised): 11 s (324 k-points) and 31 s (1,728 k-points) on 4 vCPUs (AMD EPYC).", "Together these used 25 vCPU-hours.", "Its runs, timed or not, include those on the perfect crystal."]}}